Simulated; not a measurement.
{"formula": "SrMnTa2N4", "space_group": "Cmcm", "property": "band gap", "method": {"name": "HSE06, without phonons or spin–orbit coupling", "program": "dft", "known_error": "In our tests HSE06 left no gap in two magnets that are measured to have one of about 1 eV or more."}, "notes": ["The calculation keeps the crystal's symmetry, so it could miss a gap that needs orbitals or charges to order, or atoms to pair.", "The remaining notes are on the crystal's structure and ground state.", "r²SCAN can give a metal moments that are too large, or that the real one lacks, and can choose the wrong order."], "caution": "The crystal's structure or ground state is in some doubt; see the notes after the results.", "structure": {"cell": {"a": 3.193, "b": 10.921, "c": 10.943}, "sites": [["Sr", "4c", 0, 0.1013, 0.25], ["Mn", "4c", 0, 0.8315, 0.25], ["Ta", "8f", 0, 0.3705, 0.0479], ["N", "4a", 0, 0, 0], ["N", "4c", 0, 0.4287, 0.25], ["N", "8f", 0, 0.2686, 0.6057]], "relaxed_in": "r²SCAN", "starting_structure": "a calculated one from the Alexandria database"}, "values": {"band_gap_eV": 0.0}, "ground_state": {"method": "r²SCAN", "program": "dft", "energy_above_hull_meV_per_atom": 115, "band_gap_eV": 0.0, "band_gap_with_spin_orbit_eV": 0.0, "magnetic_order": "antiferromagnetic"}, "notes_on_the_results": {"notes": ["The valence and conduction bands overlap, by at least 0.07 eV.", "The remaining notes are on the crystal's structure and ground state.", "In its magnetic order, a distortion strains the crystal by up to 0.4% and shifts atoms by up to 0.06 Å, which is averaged out in the structure that is given.", "The ground state's bands, in r²SCAN, touch or overlap only slightly, and that functional can close a real gap."]}, "run_times": {"this_property": ["HSE06 single point with band energies (32 atoms, 40 k-points, bands at 11 k-points, spin-polarised): 1.7 min on 32 vCPUs (AMD EPYC).", "PBEsol+U single point (32 atoms, 8 k-points, spin-polarised): 19 s on 4 vCPUs (AMD EPYC).", "PBEsol+U search for the lowest filling of the orbitals (32 atoms, 8 k-points, spin-polarised, light settings): 5.3 min on 4 vCPUs (AMD EPYC).", "PBEsol+U single point (32 atoms, 8 k-points, spin-polarised): 32 s on 4 vCPUs (AMD EPYC).", "HSE06 single point with band energies (32 atoms, 40 k-points, bands at 11 k-points, spin-polarised): 8.4 min on 32 vCPUs (AMD EPYC).", "Together these used 5.8 vCPU-hours."]}}